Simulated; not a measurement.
{"formula": "YBiSe3", "space_group": "R3m", "property": "relaxed structure and formation energy", "method": {"name": "r²SCAN+rVV10", "program": "dft", "known_error": "On layered crystals in our tests, it missed measured formation enthalpies by 0.08 eV per atom and volumes by 1.9% on average. Its competing phases and elements may have used any of our builds. Put on one zero, their energies agreed within 0.13 meV per atom in nine of ten, but about one magnetic run in fifty ended in another state."}, "notes": ["A learned potential took the relaxation's first steps, and DFT finished it. No distortion of lower symmetry was looked for, except any that an order of spins or orbitals brings, so the crystal may be unstable against one.", "The values with spin–orbit coupling rest on a further run, with no atom moved. All the others leave it out. In our tests on four compounds of Pb, formation energies lay 0.12 eV per atom below measured enthalpies on average without the coupling, and 0.03 below with it.", "The hull is built from a list of measured and predicted phases of these elements, in the same method. Most of those were relaxed by a learned potential and then loosely by DFT, which in a few left the potential's cell as it was.", "In our tests the cohesive energies of 22 transition metals missed by 0.4 eV per atom on average, and a compound carries its elements' errors in proportion.", "Without spin–orbit coupling, which lowers free atoms of Tl, Pb, Bi and Po, the cohesive energy is too high.", "A label such as Se1 counts that element's sites, in the structure's order.", "The formation energy is relative to hcp Y (ferromagnetic in r²SCAN+rVV10, unlike the real metal; the moments lower that metal by about 40 meV per Y atom), rhombohedral Bi and trigonal Se.", "Without spin–orbit coupling, the gap in r²SCAN+rVV10 of a compound of Pb, Bi or Po can be far wider than the real one, as it is in PbTe and Bi₂Te₃.", "With spin–orbit coupling a gap in r²SCAN+rVV10 is usually too narrow, so it needn't be nearer the real one than the gap without."], "structure": {"cell": {"a": 4.126, "c": 29.045}, "sites": [["Y", "3a", 0, 0, 0], ["Bi", "3a", 0, 0, 0.201], ["Se", "3a", 0, 0, 0.3815], ["Se", "3a", 0, 0, 0.6048], ["Se", "3a", 0, 0, 0.8151]], "relaxed_in": "r²SCAN+rVV10", "before_relaxation": {"source": "a calculated one, made by putting other elements into a structure from the Materials Project or the Crystallography Open Database and relaxing it with the learned potential PET-OMat", "space_group": "R3m", "cell": {"a": 4.182, "c": 29.961}, "sites": [["Y", "3a", 0, 0, 0], ["Bi", "3a", 0, 0, 0.2054], ["Se", "3a", 0, 0, 0.379], ["Se", "3a", 0, 0, 0.6063], ["Se", "3a", 0, 0, 0.8208]]}}, "values": {"formation_energy_eV_per_atom": -1.279, "energy_above_hull_meV_per_atom": 36, "cohesive_energy_eV_per_atom": 4.28, "band_gap_eV": 1.35, "gap_is_direct": true, "least_direct_gap_eV": 1.35, "density_g_per_cm3": 6.22, "volume_Å3_per_atom": 28.55, "magnetic_order": "none", "formation_energy_with_spin_orbit_eV_per_atom": -1.228, "band_gap_with_spin_orbit_eV": 0.57, "least_direct_gap_with_spin_orbit_eV": 0.57, "dimensions_of_bonding": 2, "is_polar": true, "nearest_neighbours_Å": {"Y–Se": 2.76, "Bi–Se": 2.83}, "neighbours": {"Y": "6 Se (3 at 2.76 and 3 at 2.98 Å) [YSe₆ octahedron, angles 87 to 97°]", "Bi": "6 Se (3 at 2.83 and 3 at 3.14 Å)", "Se1": "3 Y at 2.76 Å", "Se2": "3 Y at 2.98 Å and 3 Bi at 3.14 Å", "Se3": "3 Bi at 2.83 Å"}, "lowest_mixture_of_other_formulas": [{"formula": "Bi2Se3", "space_group": "R-3m", "share_of_atoms": 0.5, "formation_energy_eV_per_atom": -0.439, "structure_is_from": "the Materials Project"}, {"formula": "Y2Se3", "space_group": "Fddd", "share_of_atoms": 0.5, "formation_energy_eV_per_atom": -2.192, "structure_is_from": "the Materials Project"}], "energy_above_that_mixture_meV_per_atom": 36}, "notes_on_the_results": {"notes": ["Through its 6 Se, Y shares edges with 6 Y and 3 Bi, and corners with 3 Bi. Through its 6 Se, Bi shares edges with 3 Y and 6 Bi, and corners with 3 Y.", "The strongest bonds, judged by their lengths, form layers, and the shortest contact between those is Se–Se at 3.76 Å.", "Another structure of this formula, one from Alexandria in space group P2_1/m, lies 1 meV per atom above the crystal, which counts as a tie, and its volume is about 5% larger.", "No moments survive from a start with parallel spins.", "The band gap is direct, at the zone-boundary point k = (0, 0, 1.5). Here k is in the reciprocal axes of the conventional cell."]}, "run_times": {"relaxation_and_ground_state": ["r²SCAN+rVV10 single point, 2 runs (5 atoms): 4 s (49 k-points) and 15 s (100 k-points, spin-polarised) on 4 vCPUs.", "r²SCAN+rVV10 relaxation (5 atoms, 100 k-points, 7 steps): 9 s on 4 vCPUs (Intel Xeon 6975P-C).", "r²SCAN+rVV10 relaxation (5 atoms, 338 k-points, 6 steps): 17 s on 16 vCPUs (AMD EPYC).", "r²SCAN+rVV10 single point with band energies (5 atoms, 100 k-points, bands at 59 k-points): 3 s on one H100 GPU.", "r²SCAN+rVV10 single point with band energies (5 atoms, 100 k-points, bands at 22 k-points): 6 s on 4 vCPUs (Intel Xeon 6975P-C).", "r²SCAN+rVV10+SOC single point with band energies, 2 runs (5 atoms, 49 k-points): 13 s (bands at 8 k-points) and 14 s (with a search for the band edges over many further k-points) on 4 vCPUs (Intel Xeon).", "Together these used 8.6 vCPU-minutes and 3 s of an H100."]}}